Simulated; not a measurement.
{"formula": "Mg4CdS5", "space_group": "P3m1", "property": "lattice thermal conductivity", "of": {"temperature_K": 300}, "method": {"name": "the phonons' Boltzmann equation with three-phonon, four-phonon and isotope scattering, and wave-like tunnelling between branches, on forces from r²SCAN", "program": "The DFT code, phono3py 4.13 and FourPhonon 1.3, with our own scripts for the force constants", "known_error": "In our test of r²SCAN near 300 K on 44 crystals that are bonded in three dimensions, it lay typically 13% above single crystals' measured values and 50% above polycrystals', and one in ten was off by a factor of 2."}, "notes": ["Mg and Cd are ordered here on sites with like surroundings, over which a real sample may mix them at random. The conductivity is the ordered model's. Scattering by disorder is left out, so the disordered alloy's may be several times lower, above all where it mixes unlike masses.", "The conductivity is a mean over directions, for the perfect lattice as it is at 0 K, whether or not that survives to this temperature.", "The force constants were fitted to the forces in 70 randomly displaced supercells, with Born charges found by perturbation theory with r²SCAN.", "The strongest bonds set the cubic forces' share, which says little of a loosely held atom.", "The carriers' medians are weighted by the heat that each mode carries, and that of the free path needn't be the product of the other two. These medians follow whichever modes still carry the heat, so more scattering can raise them.", "The carriers' speed along a direction is only its part that way, and the figures that name no direction are of the mean.", "Branches are counted from the lowest at each wavevector.", "The phonons' mesh has 363 wavevectors, and a listed mode's share of the heat is that of all its equivalent wavevectors together. The modes nearest Γ also stand for the longer waves that the mesh misses, so their shares, and those of the lowest frequencies, depend on the mesh.", "Tunnelling between branches is in the conductivity, and is left out of the shares of the heat and of the medians.", "The grains' walls are taken to scatter every phonon. The values by axis within one grain have the bulk crystal's tunnelling.", "This cell is nearly made up of copies of a smaller one, whose branches it folds together, so tunnelling's share isn't settled. In our test, on structures that a learned potential relaxed and with its forces, practically pure MgO, Si and AlN in cells of 16 to 64 atoms got 11 to 25% less conductivity than in their own cells, and up to 22% of it counted as tunnelling, against under 1%.", "An element's sites are numbered in the order in which the structure lists them.", "Wavevectors q are in the reciprocal axes of the conventional cell.", "The remaining notes are on the crystal's structure and ground state.", "The gap in r²SCAN is typically 20 to 30% too narrow, by our tests."], "caution": "Some of these results are doubtful; see the notes after them.", "values": {"conductivity_W_per_m_K": 13, "conductivity_by_axis_W_per_m_K": {"a": 18, "b": 18, "c": 3.6}, "isotopically_pure_conductivity_W_per_m_K": 14, "conductivity_in_100_nm_grains_W_per_m_K": 8.3, "conductivity_by_axis_within_one_100_nm_grain_W_per_m_K": {"a": 12, "b": 12, "c": 1.1}, "frequency_below_which_heat_is_carried_in_100_nm_grains_cm-1": {"50%": 110, "90%": 199}, "percent_of_heat_by_the_lowest_three_branches_in_100_nm_grains": 9, "lattice_thermal_diffusivity_mm2_per_s": 8.2, "isochoric_heat_capacity_MJ_per_m3_K": 1.58, "heat_carriers": {"median_free_path_nm": 40, "median_speed_km_per_s": 2.5, "median_lifetime_ps": 15, "percent_of_heat_capacity_that_carries_half_the_heat": 5.5}, "heat_carriers_along_the_best_direction": {"median_speed_km_per_s": 2.1, "median_lifetime_ps": 14, "percent_of_heat_capacity_that_carries_half_the_heat": 3.8}, "heat_carriers_along_the_worst_direction": {"median_speed_km_per_s": 2.6, "median_lifetime_ps": 170, "percent_of_heat_capacity_that_carries_half_the_heat": 0.04}, "frequency_below_which_heat_is_carried_cm-1": {"50%": 92, "90%": 169}, "percent_of_heat_by_frequency_cm-1": {"0 to 25": 12, "25 to 50": 14, "50 to 75": 15, "75 to 100": 14, "100 to 125": 15, "125 to 150": 15, "150 to 175": 6, "175 to 200": 3, "200 to 225": 1, "225 to 250": 1, "over 250": 4}, "percent_of_heat_by_branch": {"1": 7, "2": 7, "3": 3, "4": 4, "5": 5, "6": 4, "7 to 60": 71}, "modes_that_carry_the_most_heat": [{"branch": 1, "at": "q = (1/11, 0, 0)", "equivalent_wavevectors": 6, "frequency_cm-1": 22, "speed_km_per_s": 2.1, "lifetime_ps": 170, "percent_of_heat": 2.0}, {"branch": 5, "at": "q = (0, 0, 1/3)", "equivalent_wavevectors": 2, "frequency_cm-1": 20, "speed_km_per_s": 5.7, "lifetime_ps": 230, "percent_of_heat": 1.9}, {"branch": 2, "at": "q = (1/11, 0, 0)", "equivalent_wavevectors": 6, "frequency_cm-1": 24, "speed_km_per_s": 2.5, "lifetime_ps": 95, "percent_of_heat": 1.6}, {"branch": 8, "at": "q = (1/11, 0, 0)", "equivalent_wavevectors": 6, "frequency_cm-1": 50, "speed_km_per_s": 3.5, "lifetime_ps": 39, "percent_of_heat": 1.3}, {"branch": 2, "at": "q = (1/11, 0, 1/3)", "equivalent_wavevectors": 6, "frequency_cm-1": 23, "speed_km_per_s": 1.8, "lifetime_ps": 130, "percent_of_heat": 1.1}, {"branch": 2, "at": "q = (0, 1/11, 1/3)", "equivalent_wavevectors": 6, "frequency_cm-1": 22, "speed_km_per_s": 1.9, "lifetime_ps": 120, "percent_of_heat": 1.0}, {"branch": 10, "at": "q = (0, 0, 1/3)", "equivalent_wavevectors": 2, "frequency_cm-1": 42, "speed_km_per_s": 5.5, "lifetime_ps": 68, "percent_of_heat": 0.9}, {"branch": 1, "at": "q = (0, 1/11, 1/3)", "equivalent_wavevectors": 6, "frequency_cm-1": 22, "speed_km_per_s": 2.3, "lifetime_ps": 67, "percent_of_heat": 0.9}], "heat_capacity_weighted_anharmonic_linewidth_percent_of_frequency": 0.86, "cubic_forces_at_classical_thermal_displacements_percent_of_harmonic": 21, "four_phonon_percent_of_heat_carrying_phonons_scattering": 14, "tunnelling_percent_of_conductivity": null}, "structure": {"cell": {"a": 4.055, "c": 32.621}, "sites": [["Mg", "1a", 0, 0, 0], ["Mg", "1a", 0, 0, 0.1967], ["Mg", "1a", 0, 0, 0.3936], ["Mg", "1a", 0, 0, 0.5905], ["Mg", "1a", 0, 0, 0.7954], ["Mg", "1b", "1/3", "2/3", 0.0983], ["Mg", "1b", "1/3", "2/3", 0.2952], ["Mg", "1b", "1/3", "2/3", 0.4921], ["Cd", "1b", "1/3", "2/3", 0.6916], ["Cd", "1b", "1/3", "2/3", 0.8963], ["S", "1a", 0, 0, 0.1215], ["S", "1a", 0, 0, 0.3184], ["S", "1a", 0, 0, 0.5153], ["S", "1a", 0, 0, 0.72], ["S", "1a", 0, 0, 0.9246], ["S", "1b", "1/3", "2/3", 0.023], ["S", "1b", "1/3", "2/3", 0.2199], ["S", "1b", "1/3", "2/3", 0.4168], ["S", "1b", "1/3", "2/3", 0.6134], ["S", "1b", "1/3", "2/3", 0.8181]], "relaxed_in": "r²SCAN", "starting_structure": "a calculated one from the Alexandria database"}, "ground_state": {"method": "r²SCAN", "program": "dft", "energy_above_hull_meV_per_atom": 21, "magnetic_order": "none"}, "notes_on_the_results": {"notes": ["The conductivity would be 18% higher without four-phonon scattering, and 6% lower in the relaxation-time approximation.", "Our own correction for the longest sound waves, which phono3py's mesh samples poorly, gives 3% of the conductivity.", "By the fitted force constants, the lowest optical mode at Γ is 25 cm⁻¹, moving the atoms mostly perpendicular to c, with 44% of its kinetic energy on Cd (26% on Cd1 and 18% on Cd2), 37% on S and 19% on Mg; and the lowest mode of the waves that double the cell, at A, is 13 cm⁻¹, moving the atoms mostly perpendicular to c, with 50% of its kinetic energy on Cd (26% on Cd2 and 24% on Cd1), 34% on S and 15% on Mg. Under 40 cm⁻¹ the fit can be off by tens of cm⁻¹, and can hide a weak instability.", "In its harmonic spectrum, by frozen waves, a mode at Γ or on the zone's boundary is too soft, beside the calculation's noise, to be sure of its frequency or that it's real."]}, "run_times": {"this_property": ["Drawing of randomly displaced supercells: 2 s on 4 vCPUs (AMD EPYC).", "r²SCAN single point, 74 runs: from 13 s (60 atoms, 9 k-points) to 60 s (100 atoms, 12 k-points) on 16 vCPUs (AMD EPYC), summing to 29 min.", "r²SCAN DFPT permittivity and Born charges with their ground state (20 atoms, 49 k-points, further k-points of its own for the field's response): 62 s on 16 vCPUs (AMD EPYC).", "phono3py and FourPhonon, phonon Boltzmann transport with three-phonon scattering and randomly sampled four-phonon processes, after a fit of force constants to given forces (20 atoms, 363 three-phonon q-points): 8.2 min on 16 vCPUs (AMD EPYC).", "Together these used 10 vCPU-hours."]}}